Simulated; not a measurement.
{"formula": "KZnAsTe3", "space_group": "P2_1/m", "property": "electric field gradients and quadrupole couplings", "method": {"name": "r²SCAN+rVV10", "program": "dft", "known_error": "In our tests on 74 crystals, 83 quadrupole couplings of various elements lay typically 10% from the measured ones, and within 25% four times in five, though small ones can be far off."}, "notes": ["The gradients are for atoms at rest. Vzz is the tensor's principal value of largest size. A coupling is the size of eQVzz/h, for the isotope's tabulated quadrupole moment Q (Stone, IAEA, INDC(NDS)-0833, 2021). A site's number counts its element's sites in the structure's order.", "Spin–orbit coupling is left out, which can move the gradients at and beside Te. In our tests it moved some heavy elements' by next to nothing, and Bi's in Bi₂Se₃ by over half.", "The remaining notes are on the crystal's structure and ground state.", "The gap in r²SCAN+rVV10 is typically 20 to 30% too narrow, by our tests."], "caution": "Some of these results are doubtful; see the notes after them.", "values": {"sites": {"K": {"Vzz_1e21_V_per_m2": -0.47, "asymmetry": 0.37, "isotope": "39K", "quadrupole_coupling_size_MHz": 0.691, "highest_NQR_line_MHz": 0.353}, "Zn": {"Vzz_1e21_V_per_m2": -1.02, "asymmetry": 0.44, "isotope": "67Zn", "quadrupole_coupling_size_MHz": 3.02, "highest_NQR_line_MHz": 0.875}, "As": {"Vzz_1e21_V_per_m2": -5.96, "asymmetry": 0.17, "Vzz_axis": "towards a neighbouring Te", "isotope": "75As", "quadrupole_coupling_size_MHz": 44.8, "highest_NQR_line_MHz": 22.5}, "Te1": {"Vzz_1e21_V_per_m2": 13.0, "asymmetry": 0.83}, "Te2": {"Vzz_1e21_V_per_m2": 31.1, "asymmetry": 0.2}, "Te3": {"Vzz_1e21_V_per_m2": -9.56, "asymmetry": 0.33}}}, "structure": {"cell": {"a": 9.282, "b": 4.247, "c": 10.118, "beta": 107.52}, "sites": [["K", "2e", 0.2039, 0.25, 0.2534], ["Zn", "2e", 0.0824, 0.25, 0.6112], ["As", "2e", 0.6672, 0.25, 0.1199], ["Te", "2e", 0.1213, 0.25, 0.8806], ["Te", "2e", 0.5399, 0.25, 0.8474], ["Te", "2e", 0.7833, 0.25, 0.461]], "relaxed_in": "r²SCAN+rVV10", "starting_structure": "a calculated one from the Alexandria database"}, "ground_state": {"method": "r²SCAN+rVV10", "program": "dft", "energy_above_hull_meV_per_atom": 30, "magnetic_order": "none"}, "notes_on_the_results": {"notes": ["By Löwdin's projections, As's p orbital along the axis of Vzz holds 1.00 electrons, and the two across it 0.96 each on average. These counts move charge from anions to cations, so they compare only between sites with like neighbours, and to about 0.03 electron. In our tests an imbalance of under 0.2 electron followed the gradient poorly.", "Where the asymmetry is near 1, Vzz's sign and axis say little."]}, "run_times": {"this_property": ["r²SCAN+rVV10 single point with electric field gradients (12 atoms, 100 k-points): 14 s on 16 vCPUs (Intel Xeon).", "r²SCAN+rVV10 single point (12 atoms, 100 k-points): 20 s on 16 vCPUs (Intel Xeon).", "Together these used 9.1 vCPU-minutes."]}}